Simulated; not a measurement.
{"formula": "NaHS3", "space_group": "P2_1", "property": "spin–orbit splittings at the band edges", "method": {"name": "r²SCAN with spin–orbit coupling", "program": "dft", "known_error": "In our tests on 11 semiconductors with no atom heavier than tellurium, r²SCAN's split-off energies were typically 5% under the measured ones (in Carrier and Wei, arXiv:cond-mat/0403409), while its gaps are usually too narrow, and its spin splittings have had only one test against measurement (Sakano et al., arXiv:1205.3005)."}, "notes": ["The bands, and so the gap, were made self-consistent with spin–orbit coupling, with no atom moved.", "Coordinates of k are in the reciprocal axes of the conventional cell.", "The remaining notes are on the crystal's structure and ground state.", "The gap in r²SCAN is typically 20 to 30% too narrow, by our tests."], "structure": {"cell": {"a": 4.736, "b": 9.595, "c": 4.62, "beta": 110.02}, "sites": [["Na", "2a", 0.2051, 0, 0.1305], ["H", "2a", 0.1452, 0.301, 0.4323], ["S", "2a", 0.0477, 0.7003, 0.5148], ["S", "2a", 0.398, 0.4384, 0.2655], ["S", "2a", 0.4305, 0.7615, 0.8706]], "relaxed_in": "r²SCAN", "starting_structure": "a calculated one from the Alexandria database"}, "values": {"r²SCAN_gap_without_the_coupling_eV": 1.97, "r²SCAN_gap_with_the_coupling_eV": 1.96, "valence_top_at": "near k = (0, 0, 0.27)", "conduction_bottom_at": "near k = (0.44, 0, 0.06)", "valence_spin_splitting_meV": 9, "conduction_spin_splitting_meV": 6}, "ground_state": {"method": "r²SCAN", "program": "dft", "energy_above_hull_meV_per_atom": 39, "magnetic_order": "none"}, "notes_on_the_results": {"notes": ["Without the coupling, neither edge is a threefold level that lies clear of the other bands, so no split-off energy is given.", "Spins at the valence edge: the band's two branches lie 9.5 meV apart. The edge is a valley away from the k-points at which time reversal makes them meet, so it has no linear coefficient. Of such points the band comes nearest to the edge at the zone-boundary point k = (0, 0, 0.5), 47 meV lower, near which its branches part by 2αk, with α of 0.06 eV Å roughly along [2 0 −3] and next to nothing across it.", "Spins at the conduction edge: the band's two branches lie 5.6 meV apart. The edge lies 0.102 Å⁻¹ from the zone-boundary point k = (0.5, 0, 0), where time reversal makes them meet, and 11 meV lower than the band there. That is more than the splitting, so the edge has been moved by something else, and no linear coefficient describes it. Close to that point the band's branches part by 2αk, with α of 0.06 eV Å along [3 0 −1] and next to nothing across it, which doesn't count as the edge's."]}, "run_times": {"this_property": ["r²SCAN+SOC single point with band energies (10 atoms, 48 k-points, with a search for the band edges over many further k-points): 23 s on 16 vCPUs (Intel Xeon)."]}}